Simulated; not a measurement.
{"material": "amorphous AlN", "defect": "C in place of N", "method": "These results are calculated by density functional theory, in the hybrid HSE06 unless a key names another functional. The film is modelled by 6 periodic cells, with no surface, which were chosen from 12 for a low energy and a wide gap. First the learned potential PET-MAD-S 1.6 quenched them from the melt at about 100 K/ps, with springs to keep hot anions from pairing. r²SCAN then aged each by keeping whichever of over 100 local disturbances lowered it, and r²SCAN+rVV10 relaxed it to zero stress. Plain r²SCAN then relaxed its atoms once more. Each site is a random N atom of a cell. The film only relaxes about the defect, and isn't melted or annealed with it, so an impurity that was there during growth may be bonded otherwise. Our plane-wave PAW DFT code relaxed each charge at fixed volume and spin, first in r²SCAN (500 eV) from distorted starts and from the neighbouring charges' structures, and then in HSE06 (450 eV) from the best of those, at the k-point (¼, ¼, ¼), with Γ too for the band edges. Spin–orbit coupling and zero-point motion are left out. Charged cells have Kumagai and Oba's correction, and vertical levels that of Gake et al., both in our own code, with the film's dielectric constants from perturbation theory in r²SCAN, at Γ in one to three of its cells.", "known_error": "In our tests, mostly on vacancies, H and main-group guests in oxides and nitrides, a site's thermodynamic level in HSE06 moved by 0.05 eV in VASP at the same structures (root mean square), by 0.2 in a cell four times as large, and by 0.2 with 60% more starts, which moved a mean of six sites by 0.1. Most hardly moved, and a few by 1 eV or more. Those starts moved HSE06's vertical levels by 0.4 eV, and formation energies in both HSE06 and r²SCAN by 0.2, apart from two sites in Si₃N₄. Where we compared them, HSE06's gaps of such cells lay from about 1.5 eV under measured ones (SiO₂ and AlN) to about 1 over (Nb₂O₅), so whether a level near an edge is in a real film's gap isn't settled.", "check_against_measurements": "We found no measured level of an identified defect in an amorphous nitride. In HSE06, eleven vertical levels in amorphous oxides were 0.9 eV from measured absorption, photoemission and detrapping energies (root mean square), which misses our bar of 0.6, though an absorption also has the attraction that these leave out. The error in a change was 1.2 eV, against 2.1 for predicting none. HSE06's thermodynamic levels in two silicate glasses failed against redox potentials in melts: under 80% of pairs were in order, and changes were worse than predicting none. A melt compensates each charge and these cells don't, and the errors follow the defect's charge, by about 1 eV for each unit.", "definitions": "A level is the Fermi level at which two relaxed charges are equal in energy, whatever barrier lies between them. A vertical level keeps the atoms of its first charge, and has no attraction between electron and hole. Each method's edges are its own highest filled and lowest empty levels of the same cell with nothing added. They can be tail states, and they and the film's own traps can lie on the miscoordinated atoms that a fast quench leaves. U is the level at which a charge gains an electron less that at which it loses one. It is given only at sites where every carrier is on or beside the defect, so its mean needn't be the difference of the mean levels. A carrier counts as spread if under about half of it lies in a sphere of 15 atoms' volume. So small a cell can't hold a shallow, hydrogen-like state. A state with no unpaired electron is spin-restricted. Each method has its own state of each charge, which is the lowest that it found, except that one with a spread carrier has to be 0.7 eV lower to count, and one with a carrier trapped elsewhere 0.5 eV. Charges that weren't tried can be lower, as the film itself can trap further carriers. A bond is any contact within 0.45 Å of the covalent radii's sum that no third atom bridges at over 80°. Formation energies have the Fermi level at the method's own valence edge, and exchange atoms with graphite and N₂ molecules. They leave out what the glass itself gained, where undoing the defect shows a gain. An atom's spin or share is that in its Voronoi cell.", "charges_tried": ["+2", "+1", "0", "−1"], "site": "5 of 6", "place_angstrom": [4.96, 0.36, 9.4], "bonds_of_the_N_that_was_there_in_r2scan": "Al at 1.79, Al at 1.86, Al at 1.89, Al at 1.94 Å", "the_host_cells_atoms_by_number_of_bonds_in_r2scan": {"Al": {"3": 2, "4": 50, "5": 2}, "N": {"3": 3, "4": 48, "5": 3}}, "structure_before_relaxing_made_from_the_r2scan_host": {"lattice_angstrom": [[10.479, -0.015, 0.032], [-0.015, 10.631, 0.062], [0.032, 0.062, 10.522]], "positions_angstrom": {"Al1": [3.15, 1.69, 5.89], "Al2": [1.75, 6.84, 5.74], "Al3": [10.29, 4.78, 3.6], "Al4": [6.52, 10.63, 10.24], "Al5": [8.08, 7.09, 2.48], "Al6": [2.25, 2.77, 8.8], "Al7": [0.48, 4.71, 6.62], "Al8": [5.97, 8.87, 3.47], "Al9": [9.98, 8.97, 7.02], "Al10": [8.47, 1.55, 9.95], "Al11": [3.83, 9.45, 5.52], "Al12": [2.97, 8.74, 2.9], "Al13": [4.85, 1.46, 7.86], "Al14": [4.55, 6.6, 1.9], "Al15": [8.0, 0.51, 7.07], "Al16": [7.97, 5.59, 5.41], "Al17": [8.32, 9.63, 1.28], "Al18": [0.63, 9.84, 2.33], "Al19": [9.01, 6.24, 8.34], "Al20": [2.17, 10.35, 8.19], "Al21": [5.87, 0.84, 5.16], "Al22": [10.29, 8.22, 10.36], "Al23": [2.81, 4.69, 3.76], "Al24": [1.4, 5.69, 9.27], "Al25": [7.61, 2.98, 6.95], "Al26": [4.69, 9.55, 8.3], "Al27": [9.5, 5.53, 0.59], "Al28": [3.67, 4.59, 6.86], "Al29": [9.61, 3.19, 1.52], "Al30": [6.46, 1.45, 2.33], "Al31": [1.29, 6.65, 1.68], "Al32": [5.45, 3.51, 4.5], "Al33": [6.77, 8.62, 6.18], "Al34": [7.8, 8.93, 8.92], "Al35": [0.27, 1.67, 6.6], "Al36": [8.44, 10.18, 4.32], "Al37": [1.11, 10.14, 5.19], "Al38": [10.3, 7.6, 4.13], "Al39": [8.29, 2.49, 4.54], "Al40": [2.15, 4.25, 1.29], "Al41": [4.29, 5.2, 9.83], "Al42": [3.2, 1.28, 3.08], "Al43": [3.3, 7.14, 7.7], "Al44": [6.4, 7.1, 0.09], "Al45": [0.46, 1.57, 3.57], "Al46": [6.67, 4.56, 1.71], "Al47": [0.76, 0.87, 0.32], "Al48": [4.6, 3.0, 1.59], "Al49": [9.87, 3.48, 9.01], "Al50": [4.78, 6.69, 4.98], "Al51": [6.12, 6.61, 7.74], "Al52": [3.08, 8.1, 10.41], "Al53": [7.17, 4.3, 9.81], "Al54": [3.65, 0.27, 0.32], "N55": [0.52, 8.19, 5.66], "N56": [8.35, 9.56, 6.15], "N57": [5.46, 4.02, 0.19], "N58": [6.38, 1.46, 6.85], "N59": [1.44, 0.96, 2.08], "N60": [7.03, 8.83, 0.12], "N61": [2.55, 4.32, 9.96], "N62": [4.51, 6.86, 0.05], "N63": [4.45, 1.88, 4.63], "N64": [1.21, 5.18, 4.79], "N65": [0.7, 3.12, 7.72], "N66": [4.61, 1.12, 1.71], "N67": [10.1, 2.3, 10.51], "N68": [3.46, 7.63, 5.92], "N69": [1.12, 8.05, 2.85], "N70": [10.17, 9.85, 0.72], "N71": [7.52, 0.82, 0.94], "N72": [9.23, 7.23, 1.07], "N73": [8.23, 4.23, 0.87], "N74": [10.2, 10.42, 3.93], "N75": [2.76, 10.07, 4.18], "N76": [8.03, 3.07, 8.78], "N77": [2.99, 3.21, 2.56], "N78": [7.16, 3.85, 5.32], "N79": [7.3, 1.01, 3.95], "N80": [6.04, 3.28, 2.76], "N81": [1.91, 5.82, 7.39], "N82": [6.17, 8.52, 7.93], "N83": [3.09, 8.7, 8.66], "N84": [1.46, 1.66, 5.15], "N85": [6.47, 6.35, 1.88], "N86": [8.98, 1.88, 6.21], "N87": [9.02, 6.21, 3.88], "N88": [6.53, 6.78, 5.82], "N89": [3.71, 0.08, 6.93], "N90": [3.1, 9.31, 1.16], "N91": [3.58, 2.82, 7.44], "N92": [2.9, 5.79, 2.19], "N93": [2.22, 0.99, 9.6], "N94": [9.24, 5.37, 6.74], "N95": [5.63, 9.62, 5.1], "N96": [1.43, 7.2, 10.4], "N97": [7.24, 6.08, 9.14], "N98": [9.44, 8.08, 8.59], "N99": [7.76, 8.91, 3.01], "N100": [4.2, 4.88, 5.02], "N101": [8.02, 0.14, 8.86], "N102": [0.66, 10.47, 7.12], "N103": [4.56, 7.74, 3.34], "N104": [0.38, 4.84, 1.72], "N105": [4.53, 5.74, 8.02], "N106": [10.12, 5.24, 9.42], "N107": [9.69, 2.97, 3.39], "C108": [4.96, 0.36, 9.4]}}, "gap_in_hse06_ev": 3.39, "gap_in_r2scan_ev": 2.66, "levels": [{"charges": "+2/+1", "above_valence_edge_in_hse06_ev": 0.64, "below_conduction_edge_in_hse06_ev": 2.75, "above_valence_edge_in_r2scan_ev": 0.11}, {"charges": "+1/0", "above_valence_edge_in_hse06_ev": 1.74, "below_conduction_edge_in_hse06_ev": 1.65, "above_valence_edge_in_r2scan_ev": 0.93}, {"charges": "0/−1", "above_valence_edge_in_hse06_ev": 1.15, "below_conduction_edge_in_hse06_ev": 2.24, "above_valence_edge_in_r2scan_ev": 0.7}, {"charges": "+1/−1", "above_valence_edge_in_hse06_ev": 1.45, "below_conduction_edge_in_hse06_ev": 1.94, "above_valence_edge_in_r2scan_ev": 0.81}], "vertical_levels": [{"from_charge": "+2", "to_charge": "+1", "above_valence_edge_in_hse06_ev": 1.56, "below_conduction_edge_in_hse06_ev": 1.83}, {"from_charge": "+1", "to_charge": "+2", "above_valence_edge_in_hse06_ev": -0.32, "below_conduction_edge_in_hse06_ev": 3.7, "notes_on_hse06": ["Here it lies within the valence band."]}, {"from_charge": "0", "to_charge": "−1", "above_valence_edge_in_hse06_ev": 2.02, "below_conduction_edge_in_hse06_ev": 1.37}], "u_by_charge_in_hse06_ev": {"+1": 1.1, "0": -0.59}, "states_in_hse06": [{"charge": "+2", "unpaired_electrons": 1, "carriers": "on or beside the defect", "lowest_of_the_charges_tried_at_fermi_levels": "below 0.64 eV", "formation_energy_in_r2scan_ev": 3.62, "correction_included_in_hse06_ev": 0.6, "bonds_of_the_added_C": "N at 1.47, Al at 1.98, Al at 1.99, Al at 2.09 Å", "new_bonds_between_anions": ["N101–C108 at 1.47 Å"], "atoms_with_most_spin": [{"atom": "C108", "spin": 0.56}, {"atom": "N101", "spin": 0.12, "from_the_added_atom_angstrom": 1.5, "bonds": "C at 1.47, Al at 1.90, Al at 1.92, Al at 1.94 Å"}], "unpaired_electrons_tried_in_either_method": [1, 3], "starts": {"HSE06": 1, "r²SCAN": 16}, "largest_force_ev_per_angstrom": 0.014, "relaxed_positions_of_atoms_that_moved_over_0.15_angstrom": {"Al4": [5.93, 10.57, 10.95], "Al10": [8.18, 1.61, 9.94], "Al13": [5.08, 1.65, 7.7], "Al15": [7.97, 0.67, 6.9], "Al25": [7.78, 3.2, 6.85], "Al34": [7.61, 9.02, 9.02], "Al38": [10.37, 7.43, 4.17], "Al42": [3.03, 1.39, 3.44], "Al47": [0.58, 0.83, 0.23], "Al54": [3.06, 0.37, 0.84], "N58": [6.48, 1.71, 6.57], "N59": [1.51, 0.86, 1.98], "N60": [6.88, 8.86, 0.24], "N66": [4.75, 1.02, 1.43], "N67": [9.94, 2.24, 10.44], "N78": [7.23, 3.93, 5.18], "N83": [3.19, 8.8, 8.72], "N84": [1.6, 1.78, 5.01], "N86": [9.09, 1.97, 6.15], "N89": [3.82, 0.16, 7.01], "N98": [9.32, 8.2, 8.62], "N101": [7.5, 0.27, 8.71], "C108": [6.07, 0.51, 8.99]}}, {"charge": "+1", "unpaired_electrons": 0, "carriers": "on or beside the defect", "lowest_of_the_charges_tried_at_fermi_levels": "above 0.64 eV and below 1.45 eV", "formation_energy_in_r2scan_ev": 3.73, "correction_included_in_hse06_ev": 0.13, "bonds_of_the_added_C": "N at 1.64, Al at 1.90, Al at 1.92, Al at 2.00 Å", "new_bonds_between_anions": ["N101–C108 at 1.64 Å"], "other_minima": [{"uncorrected_energy_over_this_in_hse06_ev": 1.27, "unpaired_electrons": 2, "carriers": "some trapped elsewhere in the film"}], "unpaired_electrons_tried_in_either_method": [0, 2], "starts": {"HSE06": 2, "r²SCAN": 17}, "largest_force_ev_per_angstrom": 0.014, "relaxed_positions_of_atoms_that_moved_over_0.15_angstrom": {"Al4": [5.94, 10.65, 10.95], "Al10": [8.1, 1.58, 9.91], "Al13": [5.07, 1.62, 7.77], "Al15": [7.95, 0.61, 6.93], "Al25": [7.71, 3.12, 6.87], "Al26": [4.85, 9.68, 8.31], "Al34": [7.6, 9.04, 9.02], "Al38": [10.36, 7.44, 4.17], "Al42": [3.12, 1.34, 3.37], "Al47": [0.56, 0.82, 0.21], "Al54": [3.05, 0.36, 0.82], "N58": [6.45, 1.67, 6.6], "N59": [1.51, 0.87, 1.96], "N60": [6.88, 8.87, 0.26], "N66": [4.7, 1.01, 1.53], "N67": [9.91, 2.22, 10.43], "N78": [7.24, 3.91, 5.21], "N83": [3.21, 8.8, 8.7], "N84": [1.58, 1.73, 5.03], "N98": [9.32, 8.19, 8.63], "N101": [7.54, 0.24, 8.73], "C108": [5.96, 0.51, 9.05]}}, {"charge": "0", "unpaired_electrons": 1, "carriers": "on or beside the defect", "formation_energy_in_r2scan_ev": 4.65, "bonds_of_the_added_C": "Al at 1.88, Al at 1.92, Al at 1.95, Al at 2.06 Å", "atoms_with_most_spin": [{"atom": "C108", "spin": 0.57}, {"atom": "N93", "spin": 0.16, "from_the_added_atom_angstrom": 2.7, "bonds": "Al at 1.92, Al at 1.95, Al at 1.97, Al at 2.08 Å"}], "unpaired_electrons_tried_in_either_method": [1], "starts": {"HSE06": 1, "r²SCAN": 12}, "largest_force_ev_per_angstrom": 0.028, "relaxed_positions_of_atoms_that_moved_over_0.15_angstrom": {"Al54": [3.6, 0.27, 0.47]}}, {"charge": "−1", "unpaired_electrons": 0, "lowest_of_the_charges_tried_at_fermi_levels": "above 1.45 eV", "formation_energy_in_r2scan_ev": 5.35, "correction_included_in_hse06_ev": 0.19, "bonds_of_the_added_C": "Al at 1.82, Al at 1.89, Al at 1.89, Al at 1.92 Å", "unpaired_electrons_tried_in_either_method": [0], "starts": {"HSE06": 1, "r²SCAN": 8}, "largest_force_ev_per_angstrom": 0.026}]}